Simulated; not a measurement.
{"formula": "InTe", "space_group": "Fm-3m", "property": "the optical frequencies, with the atoms that move in each", "method": {"name": "lattice dynamics at Γ, starting from the crystal as relaxed in BLYP", "program": "our DFT code", "run_in": "BLYP", "as_run": ["Our DFT code calculated the vibrations at Γ by perturbation theory in BLYP, for the relaxed crystal."], "in_general": "The harmonic frequencies at the zone centre of the primitive cell are calculated in the ground state's own method and magnetic order, for a metal or an insulator. They leave out the longitudinal shift, anharmonicity and the rest of the zone, so they can't show that a crystal is stable. Against 15 or more crystals' measurements, r²SCAN's and HSE06's highest frequency was typically 2 or 3% off, more if soft. Our DFT code gives the force constants, or VASP the forces on displaced atoms, from which our own scripts take them. The scripts impose the crystal's symmetry and the acoustic sum rule, and find the modes."}, "notes": ["Our DFT code calculated the vibrations at Γ by perturbation theory in BLYP, for the relaxed crystal."], "values": {"lowest_optical_vibration_at_Γ_in_cm⁻¹": 52, "highest_vibration_at_Γ_without_the_longitudinal_shift_in_cm⁻¹": 52}, "structure": {"cell": {"a": 6.495}, "sites": [["In", "4a", 0, 0, 0], ["Te", "4b", 0.5, 0.5, 0.5]], "relaxed_in": "BLYP", "starting_structure": "a measured one from the Crystallography Open Database"}, "notes_on_the_results": {"notes": ["Optical vibrations at Γ in cm⁻¹: 52 (×3). Its kinetic energy is 53% In and 47% Te.", "Each element's frequency in cm⁻¹, if one of its atoms moved in every primitive cell, all in step, with the other atoms held, as a root mean square over sites and directions: In 37 and Te 36. The root mean square of all the frequencies at Γ, with the three acoustic ones as zero, is 36 cm⁻¹."]}, "run_times": {"this_calculation": ["Our DFT code, BLYP DFPT Γ-point phonons with their ground state (2 atoms, 14×14×14 k-mesh): 27 s on 4 vCPUs (AMD EPYC)."]}}